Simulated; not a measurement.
{"formula": "Ac3PaP2N8", "space_group": "P-3m1", "property": "refractive index and optical absorption", "method": {"name": "r²SCAN by independent particles, moved to HSE06's gap, without excitons, local fields, phonons or spin–orbit coupling", "program": "dft", "known_error": "In our tests on 54 crystals with direct gaps over 1.2 eV, it missed the refractive index measured below the gap by 3% on average, while Abbe numbers were about a quarter too high, and absorption near the edge was often only half the measured."}, "notes": ["If p, d or f levels of Pa form a band edge, spin–orbit coupling mixes them, which can brighten a weak or forbidden transition, though not one that parity forbids, and can shrink the spread between polarisations. r²SCAN misplaces the f levels of Pa, so the transitions from or to them are unreliable.", "The onsets share the error of HSE06's gap. In our three tests on gaps that end in an empty f level, HSE06 without spin–orbit coupling lay 0 to 1.1 eV above the measured optical gap.", "The remaining notes are on the crystal's structure and ground state.", "Few compounds of Pa have been made, so a missing competing phase is likelier than usual.", "The gap in r²SCAN is typically 20 to 30% too narrow, by our tests.", "With spin–orbit coupling a gap in r²SCAN is usually too narrow, so it needn't be nearer the real one than the gap without."], "caution": "Some of these results are doubtful; see the notes after them.", "structure": {"cell": {"a": 5.752, "c": 7.31}, "sites": [["Ac", "1a", 0, 0, 0], ["Ac", "2d", "1/3", "2/3", 0.3181], ["Pa", "1b", 0, 0, 0.5], ["P", "2d", "1/3", "2/3", 0.7805], ["N", "2d", "1/3", "2/3", 0.9983], ["N", "6i", 0.1793, 0.8207, 0.6892]], "relaxed_in": "r²SCAN", "starting_structure": "a calculated one from the Alexandria database"}, "values": {"refractive_index_at_long_wavelengths": 2.48, "electronic_permittivity": 6.14, "refractive_index_at_589_nm": 2.59, "refractive_index_at_589_nm_by_polarisation": {"across c": 2.57, "along c": 2.63}, "birefringence_at_long_wavelengths": 0.069, "birefringence_at_589_nm": 0.066, "abbe_number": 17, "onset_of_direct_absorption_at_1_per_μm_eV": 3.29, "onset_above_band_gap_eV": 0.26, "onset_of_direct_absorption_at_10_per_μm_eV": 3.72, "direct_absorption_at_589_nm_per_μm": 0, "efficiency_of_an_ideal_solar_cell_0.5_μm_thick_by_direct_absorption_percent": 1.9}, "ground_state": {"method": "r²SCAN", "program": "dft", "energy_above_hull_meV_per_atom": 0, "magnetic_order": "none"}, "notes_on_the_results": {"notes": ["Every transition is moved up by 1.07 eV, which makes the least direct gap 3.06 eV, as in HSE06. The band gap in HSE06 is 3.03 eV, and without phonons nothing is absorbed between the two.", "The transition across r²SCAN's least direct gap, at Γ, is forbidden or nearly so: its Kane energy 2|p|²/m is under 0.01 eV. The first transition at that point whose mean Kane energy is 1 eV or more lies 0.61 eV higher.", "Some polarisation reaches 1 per μm at 3.27 eV, and at 3.56 eV all of them do, a spread of 0.29 eV. By axis, it is first reached at 3.27 eV across c and 3.48 eV along c. In between, the strongest absorption falls back to 0.79 per μm, at 3.45 eV.", "Up to 10 eV, the mean ε₂, smoothed by 0.1 eV, has peaks of 5.9 at 5.4 eV, 7.8 at 6.4 eV and 6.1 at 9.5 eV.", "Sunlight (AM1.5G) offers 1.7 mA/cm² above the band gap of 3.03 eV, of which a film 500 nm thick on a mirror, with no reflection at its front, absorbs 0.8. With only the radiative loss of a perfect absorber with that gap, a film's efficiency would be 1.9%.", "Spin–orbit coupling, which is left out, narrows the least direct gap by 0.15 eV, and may move the onsets by as much."]}, "run_times": {"this_property": ["HSE06 single point with band energies (14 atoms, 4×4×4 k-mesh, bands at 2 k-points): 5.8 min on 16 vCPUs (Intel Xeon).", "r²SCAN single point with independent-particle optics, 2 runs (14 atoms, 100 k-points): 12 s (1 k-point for the optics, 69 empty bands) and 9.1 min (93 empty bands, k·p interpolation between the k-points) on 4 vCPUs (AMD EPYC).", "Together these used 2.2 vCPU-hours."]}}